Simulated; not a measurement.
{"formula": "Tl2Ce2US6", "space_group": "C2/m", "property": "magnetic ground state among collinear orders", "method": {"name": "r²SCAN+rVV10", "program": "dft", "known_error": "On compounds of Ce, Yb and the actinides in our tests, it told rightly whether a magnet has a net moment or is an antiferromagnet in 29 of 41, and gave moments to 30 of 43 that have no magnetic order. Its competing phases and elements may have used any of our builds. Put on one zero, their energies agreed within 0.13 meV per atom in nine of ten, but about one magnetic run in fifty ended in another state."}, "notes": ["The moments are spins alone, and a site's is that within a sphere whose radius is about 0.4 of its atom's shortest bond.", "A label such as S2 counts that element's sites, in the structure's order.", "The values with spin–orbit coupling rest on a further run, with no atom moved and the spins started along c. All the others leave it out. A small change in Ce's spin doesn't show that the coupling matters little.", "r²SCAN leaves the 4f electron of trivalent Ce at the Fermi level, which can make an insulator a metal. A partly filled 4f shell has several states in r²SCAN, and a calculation can end in one that is up to 0.1 eV per atom above the lowest.", "A partly filled 5f shell has several states in r²SCAN, and a calculation can end in one that is up to 0.1 eV per atom above the lowest, with another gap and another ranking of the magnetic orders.", "The moments on uranium are the spins alone, without the orbital moment, which opposes the spin and is usually as large or larger. The real moments on uranium, and their order, may be quite different, or they may vanish.", "The fillings of the 5f orbitals in these states weren't compared, so some of the difference between them may not be a coupling of the spins.", "r²SCAN puts the filled 5f levels of uranium too high and the empty ones too low, so the real gap may be much wider than r²SCAN's.", "The moment on Ce is the spin alone, without the orbital moment, which opposes the spin and is usually larger."], "caution": "Some of these results are doubtful; see the notes after them.", "structure": {"cell": {"a": 7.2, "b": 12.456, "c": 7.719, "beta": 108.42}, "sites": [["Tl", "4g", 0, 0.1696, 0], ["Ce", "4h", 0, 0.3338, 0.5], ["U", "2c", 0, 0, 0.5], ["S", "4i", 0.2467, 0, 0.2979], ["S", "8j", 0.2258, 0.1614, 0.6992]], "relaxed_in": "r²SCAN+rVV10", "starting_structure": "a calculated one from the Alexandria database"}, "values": {"magnetic_order": "antiferromagnetic", "kind_of_order_is_decided_in_this_method": true, "net_moment_μB_per_formula_unit": 0.0, "site_moments_μB": {"Ce": [0.98, -0.98], "U": [1.91, -1.91], "S2": [0.03, -0.03]}, "with_spin_orbit": {"sizes_of_spin_moments_μB": {"Ce": 0.97, "U": 1.77}}, "without_it_on_the_same_k_points": {"sizes_of_spin_moments_μB": {"Ce": 0.98, "U": 1.91}}, "list_of_orders": [{"order": "the ground state's order (spins opposed in half of the U–U pairs at 7.16 Å, all at 7.20 Å, half of the Ce–Ce pairs at 7.73 Å, none of the Ce–U pairs at 4.13 Å and half at 4.15 Å)", "energy_meV_per_magnetic_atom": -30}, {"order": "spins opposed in half of the U–U pairs at 7.16 Å, all at 7.20 Å, half of the Ce–Ce pairs at 7.73 Å, all of the Ce–U pairs at 4.13 Å and half at 4.15 Å", "energy_meV_per_magnetic_atom": -28}, {"order": "spins opposed in all of the U–U pairs at 7.16 Å, none at 7.20 Å, all of the Ce–Ce pairs at 7.73 Å, all of the Ce–U pairs at 4.13 Å and none at 4.15 Å", "energy_meV_per_magnetic_atom": -23}, {"order": "parallel spins", "energy_meV_per_magnetic_atom": 0}, {"order": "Ce opposed to U (spins opposed in none of the U–U pairs at 7.16 Å, none at 7.20 Å, none of the Ce–Ce pairs at 7.73 Å, all of the Ce–U pairs at 4.13 Å and all at 4.15 Å)", "energy_meV_per_magnetic_atom": 4.9}]}, "ground_state": {"method": "r²SCAN+rVV10", "program": "dft", "energy_above_hull_meV_per_atom": 74}, "notes_on_the_results": {"notes": ["By their coarse meshes of k-points, the list's energies can be several meV off.", "U spins are opposed in 2/3 of the U–U pairs at 7.20 Å and in all at 7.72 Å. Ce spins are opposed in all of the Ce–Ce pairs at 4.14 Å and in half at 4.16 Å. The spins form (1 1 −1) layers 1.8 Å apart, three up and three down.", "This is the lowest state found from 12 collinear starts. The list's distances and energies, per Ce or U atom, are from rougher runs with fewer k-points, on the structure relaxed from parallel spins. With the two compared states relaxed and with the full k-points, this state lies 33 meV per Ce or U atom below parallel spins. The list leaves out further states, from −23 up.", "In its magnetic order, a distortion strains the crystal by up to 0.3%, which is averaged out in the structure that is given."]}}